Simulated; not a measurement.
{"property": "XPS core-level shifts at a defect", "host": "silicon", "formula": "Si", "space_group": "Fd-3m", "defect": "B on a site of Si next to Zn on a site of Si", "symbol": "B_Si–Zn_Si(-1)", "charge": -1, "series": ["Core-level shifts of Zn in silicon", "Core-level shifts of the host's atoms around a guest on a site of Si next to Zn on a site of Si in silicon"], "method": "Every value is calculated by DFT, and not measured, in the plane-wave PAW program VASP 6.6.1. The cell has 216 sites, on a lattice from r²SCAN in our DFT code, with one mean-value k-point, a cutoff of 320 eV, a finer grid for the density than usual and the PAW files B_GW, Si_GW and Zn. The start is the lowest state of this charge in an earlier search of many sites, shapes and spins, in r²SCAN and HSE06. Its relaxation is in the meta-GGA r²SCAN, as a closed shell. That state's bonds, charges and core levels are used to choose at most three atoms, within 5.5 Å of the defect. On that structure, r²SCAN, the screened hybrid HSE06 and the GGA PBEsol give each one's binding energy as the difference of two total energies (ΔSCF), without and with a whole core hole. Its electron leaves the cell, the valence electrons relax, and the atoms and the other core electrons are held. The hole has no spin, and there is no spin–orbit coupling. Such an energy holds a constant of the PAW file, so only its shift is given, from a reference in the same supercell. Our own code aligns each cell with the perfect one by its far atoms' core levels, and takes out the potential of a charged defect's images, as Kumagai and Oba's point charges (Phys. Rev. B 89, 195205) in the crystal's calculated static permittivity. The warm-ups start from neutral atoms' density, which in a charged cell draws a harmless warning from VASP's mixer (BRMIX).", "definitions": "A positive shift is to a higher binding energy. It's that between two peaks of one sample, with one Fermi level, in the limit of few defects. A defect that moves the Fermi level also moves all the peaks together, which isn't counted. A charged defect's own potential is counted, with no screening by free carriers or by a nearby defect of the other sign. The initial-state part is from the Kohn–Sham core level in the ground state, and the screening part is the rest, which is negative where the electrons screen the hole better than at the reference. The final state is the one that an SCF with a closed shell reached, and there are no satellites, widths or intensities. Few atoms lie beside a dilute defect, so a shift doesn't show that its peak could be seen. A small v is a vacancy.", "lab_check": "This method missed its lab check, whose mark was a mean miss of 25%. On 36 shifts of a host's atom with one or two known bonds changed, r²SCAN's mean miss was 0.63 eV, or 56% of the measured shifts' mean size (59% in HSE06 and 52% in PBEsol). Of the 34 that were measured at 0.3 eV or more, it gave 33 the right sign and 1 almost no shift, but it gave the smaller shift of Si–H in silicon the wrong sign. All are lines of O, C, Si, Ge or As, so no metal's line was checked, and none was measured at a lone defect in a bulk crystal. They are of the same bond at a surface, at an interface or in a film, where its strain, screening and charge differ. Our shift was too large in 13 of the 14 where our defect was charged (mostly O–H), and too small in 15 of the 22 where it was neutral. On 6 shifts between two forms of a guest, mostly in heavily doped or implanted samples, r²SCAN's mean miss was 2.55 eV (89%), with every sign right. Most of that miss is from two shifts in SiO₂ between forms of opposite charge, which it made about 2.5 times too large.", "known_error": "In our tests in r²SCAN, a cell about twice as large moved 35 shifts at 16 charged defects by a mean 0.02 eV (1.5% of their mean size) and at most 0.08, and 12 shifts at 6 neutral ones by a mean 0.04 eV (6%) and at most 0.15, at a deep defect in silicon. A cutoff of 600 eV with harder PAW files for the light elements moved 20 shifts by a mean 0.01 eV (0.7%). Like atoms' core levels in the perfect cells differ by up to 0.04 eV, and mostly by under 0.01, so a shift of under 0.1 eV means little. Searching 61 defects again, with three times the random moves, found a lower state at 7 of their 183 stable charges (4%).", "notes": ["With one k-point, atoms that should be alike beside a deep defect in silicon can differ in their places and shifts, and the most shifted of them is the one given. ", "In our test on one pair of gas molecules, the frozen core of this PAW file for B made the B 1s shift 7% larger than all-electron ΔSCF's in PySCF.", "In our tests on a few gas molecules, the frozen core of this PAW file for Si made Si 2p shifts about 10% larger than all-electron ΔSCF's in PySCF with bonds to F or Cl, and about 20% with bonds to O."], "lines": [{"line": "B 1s", "atom": "B1", "which": "the defect's own B", "neighbours_in_r²SCAN": "3 Si at 2.03 to 2.04 Å", "against": "the line of B_Si(-1) in the same crystal", "no_value": {"r²SCAN": "With the core hole, the far atoms feel about half of the usual charge or less, by a rough test of ours. So unless a filled defect level is only polarised, the valence band may have given the defect much of an electron, leaving a hole spread over the cell, whose energy this cell can't give."}}, {"line": "Zn 2p", "atom": "Zn2", "which": "the defect's own Zn", "neighbours_in_r²SCAN": "3 Si at 2.33 Å and 1 B at 2.98 Å", "against": "the line of Zn_Si(-2) in the same crystal", "note": "With the hole the far atoms feel only part of the charge that they do of a hole in the perfect crystal (74% in r²SCAN and 69% in PBEsol). So some charge may have fallen towards that hole, or another final state may lie close by, and this shift is less sure.", "shift_eV": {"r²SCAN": 0.84, "HSE06": 0.93, "PBEsol": 0.68}, "agreement_between_methods": "The three methods agree on the sign. They span 0.25 eV, or 31% of their mean size.", "parts_in_r²SCAN_eV": {"initial_state": 0.48, "screening": 0.36}, "alignment_and_images_included_in_r²SCAN_eV": 0.18, "reference_sites_in_r²SCAN": [{"neighbours": "4 Si at 2.34 Å"}]}, {"line": "Si 2p", "atom": "Si6", "which": "the Si whose bonds the defect changes most, or one of several such, which is on or near a site of its own, 2.3 Å from the nearest part of the defect", "neighbours_in_r²SCAN": "1 Zn at 2.33 Å and 3 Si at 2.33 to 2.36 Å", "against": "the line of Si in the perfect crystal", "shift_eV": {"r²SCAN": -0.95, "HSE06": -0.98, "PBEsol": -0.87}, "agreement_between_methods": "The three methods agree on the sign. They span 0.11 eV, or 12% of their mean size.", "parts_in_r²SCAN_eV": {"initial_state": -0.92, "screening": -0.03}, "alignment_and_images_included_in_r²SCAN_eV": -0.27, "reference_sites_in_r²SCAN": [{"neighbours": "4 Si at 2.36 Å"}]}], "structure_in_r²SCAN": {"shape": "One B lies 0.47 Å from a 4-fold site of Si, with 3 Si at 2.03 to 2.04 Å. One Zn lies on a 4-fold site of Si, with 3 Si at 2.33 Å and 1 B at 2.98 Å. Those two atoms are 2.98 Å apart.", "largest_force_eV_per_Å": 0.02, "triplet_above_the_closed_shell_at_this_structure_and_k_point_eV": 0.5, "nearest_and_most_shifted_atoms": {"columns": "atom, x, y and z (Å from the defect's middle), and initial-state shift (eV; B 1s, Si 2p and Zn 2p) from its own site in the perfect crystal, or for one of the defect's own atoms from its reference", "rows": ["B1 -0.861 0.859 0.861 +0.96", "Zn2 0.861 -0.858 -0.861 +0.48", "Si3 -1.829 -0.645 1.829 -0.21", "Si4 0.653 1.821 1.822 -0.18", "Si5 -1.822 1.821 -0.653 -0.18", "Si6 2.123 0.645 -2.122 -0.92", "Si7 2.120 -2.111 0.656 -0.89", "Si8 -0.656 -2.111 -2.119 -0.89", "Si9 -3.281 3.283 0.585 -0.09", "Si10 -0.584 3.283 3.281 -0.09", "Si11 -3.286 0.586 3.286 -0.12", "Si12 0.737 -3.466 -3.471 -0.28", "Si13 3.471 -3.466 -0.737 -0.28", "Si14 3.477 -0.733 -3.477 -0.31", "Si15 -3.268 -2.088 0.584 -0.25", "Si16 -0.584 -2.088 3.269 -0.25", "Si17 0.792 1.970 -3.503 -0.42", "Si18 3.503 1.970 -0.792 -0.42", "Si19 0.791 -3.500 1.970 -0.41", "Si20 -1.970 -3.500 -0.791 -0.41", "Si21 -1.974 -0.788 -3.508 -0.41"]}, "references": {"B_Si(-1)": "One B lies on a 4-fold site of Si, with 4 Si at 2.08 Å.", "Zn_Si(-2)": "One Zn lies on a 4-fold site of Si, with 4 Si at 2.34 Å."}, "primitive_cell_Å": ["0.0000 2.7221 -2.7221", "-2.7221 -2.7221 0.0000", "0.0000 2.7221 2.7221"], "supercell_matrix": [[-3, -6, -3], [-3, 0, 3], [-3, 0, -3]], "nearest_image_Å": 16.3}, "run_times": ["r²SCAN relaxation in VASP, with core levels and a triplet's single point, 3 runs (216 atoms): 899 to 2,257 s each on 16 vCPUs (AMD EPYC, Intel Xeon).", "r²SCAN relaxation of the perfect cell in VASP, with core levels (216 atoms): 389 s on 16 vCPUs (AMD EPYC).", "r²SCAN single point in VASP, and its Bader charges in critic2 (216 atoms): 1,097 s on 16 vCPUs (AMD EPYC).", "r²SCAN single points without a core hole and with each, in VASP, from a semilocal warm-up, 4 runs (216 atoms): 480 to 2,474 s each on 16 vCPUs (AMD EPYC).", "HSE06 single point without a core hole, in VASP, from a semilocal warm-up, 3 runs (216 atoms): 1,147 to 1,419 s each on 16 vCPUs (AMD EPYC, Intel Xeon).", "HSE06 single point with a core hole, in VASP, from a semilocal warm-up, 4 runs (216 atoms): 830 to 1,103 s each on 16 vCPUs (AMD EPYC, Intel Xeon).", "PBEsol single points without a core hole and with each, in VASP, from a semilocal warm-up, 3 runs (216 atoms): 338 to 1,213 s each on 16 vCPUs (AMD EPYC, Intel Xeon).", "PBEsol single point without a core hole, in VASP, from a semilocal warm-up (216 atoms): 176 s on 16 vCPUs (AMD EPYC)."]}